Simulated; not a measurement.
{"formula": "LiBa4Ga5Se12", "space_group": "P-42_1c", "property": "relaxed structure and ground state", "method": {"name": "RPBE", "program": "dft", "in_general": "The crystal is relaxed with density functional theory in a plane-wave PAW code, using RPBE, a GGA functional, with spin. DFT starts from a learned potential's guess (PET-MAD or PET-OMat) where that lies near the starting structure, and from the starting structure too where the guess goes far. A few collinear magnetic orders are tried wherever a moment survives, and the relaxation keeps the starting symmetry unless such an order lowers it. All this is at 0 K, for perfectly ordered crystals, without zero-point energy, spin–orbit coupling, a Hubbard U or long-range dispersion forces."}, "values": {"volume_Å3_per_atom": 30.18, "density_g_per_cm3": 4.63, "formation_energy_eV_per_atom": -1.187, "band_gap_eV": 1.77, "least_direct_gap_eV": 1.77, "magnetic_order": "none"}, "structure": {"cell": {"a": 14.104, "c": 6.676}, "sites": [["Li", "2a", 0, 0, 0], ["Ba", "8e", 0.0184, 0.3088, 0.0596], ["Ga", "2b", 0, 0, 0.5], ["Ga", "8e", 0.1422, 0.7562, 0.555], ["Se", "8e", 0.0157, 0.6421, 0.5589], ["Se", "8e", 0.0969, 0.9052, 0.732], ["Se", "8e", 0.1954, 0.79, 0.2094]], "relaxed_in": "RPBE", "starting_structure": "a measured one from the Crystallography Open Database", "before_relaxation": {"space_group": "P-42_1c", "cell": {"a": 13.591, "c": 6.515}, "sites": [["Li", "2a", 0, 0, 0], ["Ba", "8e", 0.0224, 0.2997, 0.0478], ["Ga", "2b", 0, 0, 0.5], ["Ga", "8e", 0.1416, 0.7566, 0.553], ["Se", "8e", 0.0123, 0.6405, 0.5455], ["Se", "8e", 0.0896, 0.9, 0.7392], ["Se", "8e", 0.196, 0.7919, 0.2097]]}}, "measured": ["Measured at 93 K: a = 13.591 Å and c = 6.515 Å (Yin et al., Dalton Transactions, 2012; COD 7018053). The relaxed volume is 10.3% larger. In the measured cell, the relaxed fractional coordinates put every atom within 0.16 Å of its measured place. One Ba atom's nearest Li in the measured crystal lies at 4.10 Å, and in the relaxed one those two lie 4.38 Å apart. Either the calculation or the measurement may be at fault, since published coordinates are often much less sure than the cell."], "notes_on_the_results": {"notes": ["Relaxed LiBa₄Ga₅Se₁₂: space group P-42_1c, 44 atoms in the primitive cell, 30.18 Å³ per atom, 4.63 g/cm³", "Neighbours: Li has 4 Se at 2.62 Å [LiSe₄ tetrahedron, angles 94 to 118°]. Ba has 8 Se (7 at 3.35 to 3.62 and 1 at 4.07 Å) and 1 Ga at 3.93 Å [1 more Se at 4.33 Å]. Ga1 and Ga2 have 4 Se at 2.40 to 2.49 Å [GaSe₄ tetrahedron, angles 101 to 113°]. Se1 has 1 Ga at 2.40 Å and 4 Ba at 3.35 to 3.45 Å. Se2 has 2 Ga at 2.46 and 2.49 Å, 1 Li at 2.62 Å and 2 Ba at 3.47 and 4.07 Å. Se3 has 2 Ga at 2.47 and 2.48 Å (109° apart) and 2 Ba at 3.47 and 3.62 Å. The shortest Li–Ga distance is 3.34 Å and Ga–Ga 4.00 Å.", "Formation energy: −1.187 eV per atom, from bcc Li (space group Im-3m), bcc Ba (space group Im-3m), α-Ga (space group Cmce) and trigonal Se (space group P3_121).", "Magnetism: no moments survive from a start with parallel spins.", "Band gap (RPBE): 1.77 eV, direct, at Γ. The valence bands are as high at a point near k = (0, 0, 0.13), to within 0.01 eV. Here k is in the reciprocal axes of the conventional cell."]}, "run_times": {"this_calculation": ["The learned potential PET-MAD, first guess at the structure, which DFT may not use (44 atoms): 14 s on 4 vCPUs (Intel Xeon).", "RPBE single point, 2 runs (44 atoms): 2.1 min (8 k-points, spin-polarised) and 3.4 min (32 k-points) on 4 vCPUs (Intel Xeon).", "RPBE relaxation (44 atoms, 8 k-points, 7 steps): 29 s on 16 vCPUs (AMD EPYC).", "RPBE single point with band energies, 2 runs (44 atoms, 8 k-points): 35 s (bands at 14 k-points) and 70 s (bands at 40 k-points) on 16 vCPUs (AMD EPYC).", "Together these used 59 vCPU-minutes."]}}